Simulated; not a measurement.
{"material": "amorphous SiO₂/largely crystalline HfO₂ with an oxide layer of 50% Ba and 50% Po", "family": "dipole layers between amorphous silica and largely crystalline hafnia", "design": {"dopant": "Ba", "codopant": "Po", "share": 50}, "added_cations_1e14_per_cm2": {"Ba": 3.63, "Po": 3.63}, "method": "Learned potentials made this structure. NEP89 quenched the two films, and PET-MAD relaxed them, and then, with every mass set to 25 u, melted the middle of the stack at 5000 K, held it at 3200 K for 4.5 ps, cooled it to 1400 K in 9 ps and then to 100 K, and relaxed it. r²SCAN at 500 eV (PAW, Γ point, dipole correction) then relaxed it for up to 12 steps, towards 0.12 eV/Å. Atoms tagged 0 stayed where the potentials put them, and those tagged 2 moved as one body. The undoped stacks' and crystalline oxides' values were calculated beforehand in the DFT code, with the same PAW files. A threshold shift is the vacuum step of a blank, which is the same stack with a layer of HfO₂, less this stack's.", "check_against_measurements": "This method missed its check: for six elements, differences between mean shifts were 0.32 V off, where 0.25 was allowed and predicting no change gives 0.44. That supports a large change's direction, and not its size. The other quantities are unchecked. No measured shift was compared for Ba. No measured shift was compared for Po.", "limits": "There is no silicon channel, gate metal or fixed charge, and the layer was put at the interface by hand. The potentials have no explicit long-range electrostatics. PET-MAD's energies favour large dipoles more than r²SCAN's do, so it probably exaggerates differences between layers. The slab's free faces can set its gap. The melt's height is fixed by an assumed volume for each oxide, which the added thickness mostly repeats.", "note": "This is one small glass. Its step scatters from glass to glass by 0.6 to 1.2 V, depending on the layer, so only the mean of many is a prediction. A state's shares are as the DFT code divides it among the atoms, and another division would give other shares.", "zero_of_the_shifts": "The blank only adds HfO₂ to HfO₂, which should shift nothing, yet its vacuum step lies 0.26 ± 0.05 V from that of the stack with no layer, for an unknown cause. So the zero of these shifts is unsure by about that much, and those from the blank were mostly more negative than the measured ones.", "threshold_shift_of_all_cells_V": {"mean": -1.152, "standard_error": 0.073, "cells": 127, "mean_from_the_stack_with_no_layer": -0.888}, "r2SCAN": {"vacuum_step_hafnia_less_silica_eV": -1.833, "slab_gap_eV": 2.571, "highest_filled_state_shares": {"Si": 0.04, "O": 0.92, "Hf": 0.0, "Po": 0.02, "Ba": 0.02}, "lowest_empty_state_shares": {"Si": 0.0, "O": 0.46, "Hf": 0.09, "Po": 0.44, "Ba": 0.0}, "threshold_shift_V": -0.309, "largest_force_left_eV_per_angstrom": 0.074, "dopants": {"Ba": {"effective_coordination_number": 5.59, "oxygen_bond_angstrom": 2.685, "share_of_its_oxygens_on_Si": 0.59, "share_of_its_oxygens_on_Hf": 0.36}, "Po": {"effective_coordination_number": 3.41, "oxygen_bond_angstrom": 2.066, "share_of_its_oxygens_on_Si": 0.47, "share_of_its_oxygens_on_Hf": 0.33}}, "Si_O_Si_bridges": 39, "oxygens_on_one_Si": 18, "O_O_bonds": 0}, "structure_from_the_learned_potentials": {"cell_angstrom": [10.5, 10.5, 30.0], "elements": "Si Si O O O Si O Si Si O O Si O O Si O O O O O O Si O O Si Si Si Si O O O Si O O O O Si O Si O O O O O Si O O O Si O O Si O Si O O Si O O O Si O Si O O O O O Si O Si O Hf O Hf O O O O O O O O O Hf Hf Hf Hf O O O O O O O Hf Hf Hf O O O O O Hf Hf O O O O Hf O Hf O O O Hf O Hf Hf O Hf O O Hf O O O O Hf Hf Hf O Hf O O O O O Hf O Hf O O O Po Po Po O O O O O O O Ba Ba O Po Ba O O Ba O O", "tags": "11010011101110000100101101000010011000100000001101111100010111110011101111111111112121212122211211222122222122221212212212121221212111212111122211111111111111111111", "positions_angstrom": [[8.823, 6.849, 12.245], [5.765, 7.58, 9.621], [6.332, 1.3, 5.298], [3.752, 5.23, 15.083], [5.314, 8.679, 8.505], [4.929, 1.329, 6.151], [5.229, 1.97, 11.578], [8.001, 4.455, 10.617], [2.865, 4.236, 15.988], [9.841, 3.925, 7.025], [8.548, 5.95, 10.902], [2.031, 9.24, 15.631], [9.215, 4.527, 15.422], [1.359, 10.039, 5.544], [8.41, 9.022, 7.492], [3.289, 8.158, 5.724], [5.456, 6.79, 6.521], [6.45, 4.289, 11.051], [3.045, 9.826, 7.737], [9.927, 9.384, 7.063], [4.503, 6.672, 10.125], [8.284, 3.799, 7.486], [2.957, 2.376, 10.346], [3.893, 4.224, 11.893], [10.483, 0.13, 6.189], [7.82, 4.162, 16.184], [7.74, 1.018, 6.072], [6.879, 6.454, 7.215], [4.402, 2.863, 6.231], [0.426, 1.409, 7.059], [10.185, 6.719, 13.067], [3.821, 6.833, 6.504], [3.861, 0.31, 5.461], [5.932, 3.678, 13.555], [8.113, 0.28, 11.023], [8.003, 7.577, 6.887], [0.567, 2.962, 7.451], [3.082, 6.84, 7.982], [2.574, 3.801, 10.968], [7.867, 2.301, 7.058], [8.279, 9.181, 9.084], [9.19, 0.723, 5.318], [6.716, 6.516, 8.835], [3.444, 5.372, 5.877], [4.472, 10.071, 8.51], [1.948, 3.514, 6.876], [1.933, 0.431, 15.624], [4.252, 0.049, 10.019], [2.856, 9.693, 6.107], [0.398, 9.058, 15.841], [10.244, 2.825, 13.76], [3.49, 5.813, 9.16], [6.481, 8.408, 10.805], [10.37, 3.025, 12.178], [8.104, 3.951, 9.078], [0.556, 2.949, 9.069], [3.469, 4.04, 6.827], [3.34, 2.7, 16.066], [7.447, 10.14, 6.854], [8.995, 3.552, 11.536], [5.407, 3.514, 12.049], [2.495, 8.464, 14.344], [10.456, 3.479, 15.218], [7.601, 6.66, 13.307], [3.98, 4.497, 8.332], [5.157, 0.792, 7.685], [2.347, 5.201, 10.122], [1.354, 4.31, 15.243], [3.842, 1.185, 11.127], [7.414, 4.981, 6.79], [7.912, 9.24, 10.686], [8.896, 8.393, 11.662], [7.601, 6.567, 20.592], [7.094, 4.657, 20.128], [7.749, 1.125, 20.583], [6.73, 5.282, 15.777], [10.317, 2.306, 16.301], [9.354, 2.604, 21.071], [0.083, 1.558, 11.572], [8.99, 9.93, 17.504], [5.731, 2.204, 20.691], [8.086, 4.462, 17.753], [2.306, 9.525, 24.694], [3.75, 7.63, 18.968], [2.304, 2.841, 23.168], [2.175, 4.078, 19.219], [5.804, 8.09, 23.174], [8.993, 9.032, 19.256], [4.054, 6.687, 22.688], [7.881, 7.406, 18.797], [9.306, 9.521, 24.699], [7.554, 9.209, 22.881], [2.304, 1.465, 24.641], [9.229, 7.884, 21.065], [2.896, 9.16, 17.027], [4.056, 0.176, 24.266], [2.353, 9.084, 19.179], [0.027, 0.391, 16.753], [2.305, 6.716, 24.644], [0.554, 9.208, 22.878], [0.557, 6.688, 22.687], [3.457, 2.371, 18.754], [0.554, 3.959, 22.876], [5.804, 2.842, 23.168], [7.556, 0.174, 24.267], [2.302, 4.274, 24.695], [7.553, 6.689, 22.688], [1.251, 0.36, 18.321], [4.053, 1.438, 22.684], [7.555, 5.425, 24.267], [0.557, 1.437, 22.683], [9.305, 2.841, 23.168], [7.277, 2.647, 16.029], [5.806, 4.27, 24.697], [2.19, 0.043, 20.728], [4.054, 5.425, 24.269], [7.556, 1.437, 22.684], [9.302, 3.967, 19.395], [0.555, 5.424, 24.266], [9.305, 6.712, 24.641], [0.624, 1.358, 20.521], [4.055, 3.959, 22.88], [9.57, 0.118, 20.449], [9.305, 8.091, 23.172], [5.137, 0.613, 16.406], [4.058, 9.211, 22.877], [9.305, 1.461, 24.637], [2.288, 7.902, 21.028], [2.306, 8.092, 23.171], [3.8, 1.285, 20.466], [0.556, 0.176, 24.264], [9.33, 5.389, 20.832], [3.939, 6.553, 20.573], [4.393, 4.736, 19.75], [5.804, 9.519, 24.702], [7.814, 2.327, 19.041], [9.305, 4.272, 24.695], [2.322, 2.644, 21.025], [3.318, 0.994, 17.122], [2.697, 4.796, 17.479], [0.497, 6.606, 20.486], [5.806, 1.459, 24.636], [7.555, 3.959, 22.878], [5.802, 6.71, 24.643], [5.684, 6.08, 14.214], [5.952, 3.549, 18.917], [9.853, 1.059, 9.699], [2.177, 5.418, 20.722], [5.929, 7.701, 15.33], [0.48, 8.185, 19.104], [7.717, 10.453, 15.001], [7.194, 9.95, 19.777], [0.552, 10.064, 9.904], [3.066, 0.559, 12.329], [8.665, 7.71, 15.498], [0.987, 9.793, 12.449], [0.394, 5.248, 18.932], [6.315, 1.281, 14.802], [5.688, 8.764, 17.653], [5.787, 7.416, 21.004], [1.241, 3.876, 11.918], [2.089, 6.178, 13.266], [0.5, 2.787, 19.112], [4.034, 10.445, 18.97]]}, "structure_after_r2SCAN": {"cell_angstrom": [10.5, 10.5, 30.0], "elements": "Si Si O O O Si O Si Si O O Si O O Si O O O O O O Si O O Si Si Si Si O O O Si O O O O Si O Si O O O O O Si O O O Si O O Si O Si O O Si O O O Si O Si O O O O O Si O Si O Hf O Hf O O O O O O O O O Hf Hf Hf Hf O O O O O O O Hf Hf Hf O O O O O Hf Hf O O O O Hf O Hf O O O Hf O Hf Hf O Hf O O Hf O O O O Hf Hf Hf O Hf O O O O O Hf O Hf O O O Po Po Po O O O O O O O Ba Ba O Po Ba O O Ba O O", "tags": "11010011101110000100101101000010011000100000001101111100010111110011101111111111112121212122211211222122222122221212212212121221212111212111122211111111111111111111", "positions_angstrom": [[8.786, 6.804, 12.285], [5.775, 7.588, 9.621], [6.332, 1.3, 5.298], [3.785, 5.184, 15.295], [5.314, 8.679, 8.505], [4.929, 1.329, 6.151], [5.197, 1.875, 11.728], [8.016, 4.372, 10.643], [2.89, 4.136, 16.14], [9.841, 3.925, 7.025], [8.517, 5.871, 10.969], [1.993, 9.231, 15.722], [9.248, 4.44, 15.532], [1.359, 10.039, 5.544], [8.41, 9.022, 7.492], [3.289, 8.158, 5.724], [5.456, 6.79, 6.521], [6.489, 4.134, 11.123], [3.045, 9.826, 7.737], [9.927, 9.384, 7.063], [4.52, 6.672, 10.128], [8.284, 3.799, 7.486], [2.994, 2.38, 10.426], [3.946, 4.19, 12.018], [10.483, 0.13, 6.189], [7.856, 4.159, 16.336], [7.74, 1.018, 6.072], [6.879, 6.454, 7.215], [4.402, 2.863, 6.231], [0.426, 1.409, 7.059], [10.147, 6.688, 13.123], [3.821, 6.833, 6.504], [3.861, 0.31, 5.461], [5.98, 3.572, 13.661], [8.192, 0.246, 11.065], [8.003, 7.577, 6.887], [0.567, 2.962, 7.451], [3.082, 6.84, 7.982], [2.64, 3.806, 11.058], [7.867, 2.301, 7.058], [8.279, 9.181, 9.084], [9.19, 0.723, 5.318], [6.716, 6.516, 8.835], [3.444, 5.372, 5.877], [4.472, 10.071, 8.51], [1.948, 3.514, 6.876], [1.937, 0.418, 15.782], [4.264, 0.059, 10.017], [2.856, 9.693, 6.107], [0.355, 9.063, 15.906], [10.237, 2.818, 13.796], [3.505, 5.814, 9.166], [6.491, 8.415, 10.808], [10.422, 2.976, 12.216], [8.104, 3.951, 9.078], [0.556, 2.949, 9.069], [3.469, 4.04, 6.827], [3.474, 2.636, 16.241], [7.447, 10.14, 6.854], [9.063, 3.463, 11.501], [5.44, 3.418, 12.16], [2.452, 8.447, 14.437], [10.466, 3.386, 15.286], [7.532, 6.672, 13.323], [3.98, 4.497, 8.332], [5.157, 0.792, 7.685], [2.413, 5.186, 10.187], [1.412, 4.142, 15.323], [3.827, 1.13, 11.171], [7.414, 4.981, 6.79], [7.935, 9.223, 10.686], [8.901, 8.325, 11.645], [7.438, 6.496, 20.757], [6.924, 4.601, 20.241], [7.598, 1.044, 20.735], [6.832, 5.341, 15.9], [10.302, 2.213, 16.36], [9.19, 2.504, 21.241], [0.164, 1.512, 11.614], [8.926, 9.829, 17.622], [5.563, 2.131, 20.856], [8.121, 4.424, 17.897], [2.125, 9.412, 24.864], [3.545, 7.494, 19.116], [2.123, 2.728, 23.338], [2.027, 3.982, 19.389], [5.622, 7.976, 23.344], [8.832, 8.949, 19.383], [3.873, 6.573, 22.858], [7.699, 7.335, 18.968], [9.124, 9.408, 24.869], [7.373, 9.095, 23.051], [2.122, 1.352, 24.811], [9.052, 7.811, 21.223], [2.81, 9.095, 17.152], [3.875, 0.062, 24.436], [2.196, 8.993, 19.333], [-0.029, 0.32, 16.895], [2.123, 6.602, 24.814], [0.373, 9.095, 23.048], [0.376, 6.574, 22.857], [3.361, 2.268, 18.936], [0.373, 3.845, 23.046], [5.623, 2.728, 23.338], [7.374, 0.061, 24.437], [2.121, 4.16, 24.865], [7.372, 6.575, 22.858], [1.149, 0.271, 18.488], [3.872, 1.324, 22.854], [7.374, 5.312, 24.437], [0.376, 1.323, 22.853], [9.124, 2.727, 23.338], [7.185, 2.681, 16.209], [5.625, 4.156, 24.868], [2.023, -0.06, 20.9], [3.873, 5.312, 24.439], [7.375, 1.323, 22.854], [9.155, 3.889, 19.563], [0.374, 5.311, 24.436], [9.124, 6.598, 24.811], [0.461, 1.261, 20.682], [3.874, 3.846, 23.05], [9.41, 0.032, 20.579], [9.124, 7.977, 23.342], [5.16, 0.514, 16.634], [3.876, 9.098, 23.047], [9.123, 1.347, 24.807], [2.131, 7.811, 21.197], [2.124, 7.978, 23.341], [3.634, 1.165, 20.645], [0.374, 0.062, 24.434], [9.164, 5.316, 20.994], [3.766, 6.453, 20.745], [4.227, 4.632, 19.918], [5.623, 9.406, 24.872], [7.642, 2.255, 19.198], [9.124, 4.158, 24.866], [2.156, 2.54, 21.182], [3.316, 0.91, 17.288], [2.569, 4.651, 17.628], [0.341, 6.518, 20.653], [5.624, 1.346, 24.806], [7.374, 3.846, 23.048], [5.621, 6.597, 24.813], [5.707, 6.018, 14.357], [5.769, 3.442, 19.117], [9.884, 1.09, 9.757], [2.017, 5.32, 20.905], [5.827, 7.692, 15.385], [0.324, 8.103, 19.279], [7.733, 10.561, 15.056], [7.042, 9.891, 19.899], [0.572, 10.089, 9.826], [3.014, 0.437, 12.312], [8.525, 7.944, 15.444], [0.976, 9.632, 12.355], [0.27, 5.165, 19.116], [6.255, 1.314, 15.007], [5.51, 8.567, 17.816], [5.609, 7.328, 21.17], [1.284, 3.857, 11.988], [2.042, 6.104, 13.486], [0.341, 2.687, 19.266], [3.91, 10.328, 19.162]]}, "run_times": ["melt and quench of 2 cells with the learned potential PET-MAD, 64 runs (164 atoms): 2,503 to 6,316 s each on 4 vCPUs (AMD EPYC, Intel Xeon).", "r²SCAN relaxation, 127 runs (164 atoms): 469 to 2,619 s each on 16 vCPUs (AMD EPYC, Intel Xeon).", "HSE06 single point, 4 runs (164 atoms): 750 to 1,124 s each on 16 vCPUs (AMD EPYC, Intel Xeon)."]}